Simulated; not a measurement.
{"formula": "BaTiPt", "space_group": "P4/nmm", "property": "relaxed structure and formation energy", "method": {"name": "r²SCAN", "program": "dft", "known_error": "On alloys and other crystals with few anions or none in our tests, it missed measured formation enthalpies by 0.05 eV per atom and volumes by 1.5% on average. Its competing phases and elements may have used any of our builds. Put on one zero, their energies agreed within 0.13 meV per atom in nine of ten, but about one magnetic run in fifty ended in another state."}, "notes": ["The values with spin–orbit coupling rest on a further run, with no atom moved. All the others leave it out.", "The hull is built from a list of measured and predicted phases of these elements, in the same method. Most of those were relaxed by a learned potential and then loosely by DFT, which in a few left the potential's cell as it was.", "In our tests the cohesive energies of 22 transition metals missed by 0.4 eV per atom on average, and a compound carries its elements' errors in proportion.", "The states at the Fermi level are averaged over about 0.1 eV.", "Our list of phases has no other structure of this formula, so none was compared."], "structure": {"origin_choice": 2, "cell": {"a": 4.555, "c": 7.665}, "sites": [["Ba", "2c", 0.25, 0.25, 0.3531], ["Ti", "2a", 0.75, 0.25, 0], ["Pt", "2c", 0.25, 0.25, 0.8437]], "relaxed_in": "r²SCAN", "before_relaxation": {"source": "a guess, made by putting other elements into a known structure and scaling its cell", "space_group": "P4/nmm", "origin_choice": 2, "cell": {"a": 4.704, "c": 7.139}, "sites": [["Ba", "2c", 0.25, 0.25, 0.3711], ["Ti", "2a", 0.75, 0.25, 0], ["Pt", "2c", 0.25, 0.25, 0.8114]]}}, "values": {"formation_energy_eV_per_atom": -0.653, "energy_above_hull_meV_per_atom": 113, "cohesive_energy_eV_per_atom": 4.79, "band_gap_eV": 0.0, "states_at_fermi_level_per_eV_per_atom": 1.24, "unenhanced_sommerfeld_coefficient_mJ_per_K2_per_mol_of_atoms": 2.91, "density_g_per_cm3": 7.94, "volume_Å3_per_atom": 26.51, "magnetic_order": "none", "list_of_orders": [{"order": "spins opposed in all of the Ti–Ti pairs at 3.22 Å and none at 7.67 Å (0.3 μB on Ti)", "energy_meV_per_magnetic_atom": -0.8}, {"order": "no moments", "energy_meV_per_magnetic_atom": 0}], "formation_energy_with_spin_orbit_eV_per_atom": -0.657, "band_gap_with_spin_orbit_eV": 0.0, "states_at_fermi_level_with_spin_orbit_per_eV_per_atom": 1.2, "dimensions_of_bonding": 3, "is_polar": false, "nearest_neighbours_Å": {"Ti–Pt": 2.57, "Ba–Ti": 3.54}, "neighbours": {"Ba": "4 Ti at 3.54 Å, 6 Pt (4 at 3.56, 1 at 3.76 and 1 at 3.90 Å) and 4 Ba at 3.93 Å", "Ti": "4 Pt at 2.57 Å, 4 Ti at 3.22 Å and 4 Ba at 3.54 Å", "Pt": "4 Ti at 2.57 Å and 5 Ba (4 at 3.56 and 1 at 3.76 Å)"}, "lowest_mixture_of_other_formulas": [{"formula": "Ba2Pt", "space_group": "R-3m", "share_of_atoms": 0.5, "formation_energy_eV_per_atom": -0.723, "structure_is_from": "Alexandria"}, {"formula": "Ti5Pt3", "space_group": "P-4m2", "share_of_atoms": 0.333, "formation_energy_eV_per_atom": -0.866, "structure_is_by_analogy": true}, {"formula": "Ti3Pt", "space_group": "Pm-3n", "share_of_atoms": 0.167, "formation_energy_eV_per_atom": -0.694, "structure_is_from": "the Materials Project"}], "energy_above_that_mixture_meV_per_atom": 113}, "notes_on_the_results": {"notes": ["DFT reaches this structure both by itself and after a learned potential has taken the relaxation's first steps. No distortion of lower symmetry was looked for, except any that an order of spins or orbitals brings, so the crystal may be unstable against one.", "The formation energy is relative to bcc Ba, ω-Ti (lower in r²SCAN than its usual form) and fcc Pt.", "No state is clearly lower than this one, of those found from nine collinear starts. The list's distances and energies, per Ti, are from rougher runs with fewer k-points, on the structure relaxed from parallel spins. With the two compared states relaxed and with the full k-points, the lowest of them lies 0.2 meV per Ti below this state, which is too little to count."]}, "run_times": {"relaxation_and_ground_state": ["The learned potential PET-MAD, first guess at the structure, which DFT may not use (6 atoms): 12 s on 4 vCPUs (AMD EPYC).", "r²SCAN single point, 23 runs: from 5 s (6 atoms, 192 k-points, light settings) to 49 s (6 atoms, 576 k-points, spin-polarised) on 4 vCPUs (AMD EPYC), summing to 6.9 min.", "r²SCAN single point, 4 runs (12 atoms, spin-polarised, light settings): from 7 s to 27 s (both of those: 128 k-points) on 16 vCPUs (AMD EPYC), summing to 65 s.", "r²SCAN relaxation, 4 runs (6 atoms): from 12 s (100 k-points, spin-polarised, 3 steps) to 34 s (96 k-points, spin-polarised, 10 steps) on 4 vCPUs (AMD EPYC), summing to 81 s.", "r²SCAN single point with band energies (6 atoms, 294 k-points, bands at 129 k-points): 16 s on 4 vCPUs (AMD EPYC).", "r²SCAN single point with density of states (6 atoms, 128 k-points, 1,024-point k-mesh for the density of states): 13 s on 4 vCPUs (AMD EPYC).", "r²SCAN+SOC single point with density of states (6 atoms, 128 k-points, 1,024-point k-mesh for the density of states): 15 s on 16 vCPUs (AMD EPYC).", "Together these used 57 vCPU-minutes."]}}